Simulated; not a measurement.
{"formula": "Ni3CoF8", "space_group": "C222", "property": "magnetic ground state among collinear orders", "method": {"name": "r²SCAN+U (U = 2.4 eV on Ni and 2.3 eV on Co)", "program": "dft", "known_error": "On oxides and halides with a U in our tests, it told rightly whether a magnet has a net moment or is an antiferromagnet in 158 of 184, missed measured ordered moments by 0.3 μB on average, and gave an order to 10 of 11 that really have none. Its competing phases and elements may have used any of our builds. Put on one zero, their energies agreed within 0.13 meV per atom in nine of ten, but about one magnetic run in fifty ended in another state."}, "notes": ["The moments are spins alone, and a site's is that within a sphere whose radius is about 0.4 of its atom's shortest bond.", "A label such as Ni1 counts that element's sites, in the structure's order.", "In our tests on five chlorides and bromides, the gap in r²SCAN with a U was up to 1.5 eV too narrow. We have tested no fluoride, whose gap may be several eV too narrow."], "caution": "Some of these results are doubtful; see the notes after them.", "values": {"magnetic_order": "ferrimagnetic", "kind_of_order_is_decided_in_this_method": false, "net_moment_μB_per_formula_unit": 5.0, "magnetisation_T": 0.39, "site_moments_μB": {"Ni1": 1.74, "Ni2": [1.75, -1.75], "Co": 2.64, "F1": 0.03, "F2": 0.03, "F3": [0.09, 0.03]}, "list_of_orders": [{"order": "spins opposed in none of the Co–Ni1 pairs at 2.99 Å, half of the Ni1–Ni2 pairs at 3.06 Å, all of the Ni2–Ni2 pairs at 4.03 Å, all at 4.06 Å and all of the Ni1–Ni1 pairs at 5.34 Å", "energy_meV_per_magnetic_atom": -15.1}, {"order": "the ground state's order (spins opposed in none of the Co–Ni1 pairs at 2.99 Å, half of the Ni1–Ni2 pairs at 3.06 Å, all of the Ni2–Ni2 pairs at 4.03 Å, all at 4.06 Å and none of the Ni1–Ni1 pairs at 5.34 Å)", "energy_meV_per_magnetic_atom": -15.0}, {"order": "spins opposed in all of the Co–Ni1 pairs at 2.99 Å, half of the Ni1–Ni2 pairs at 3.06 Å, all of the Ni2–Ni2 pairs at 4.03 Å, all at 4.06 Å and none of the Ni1–Ni1 pairs at 5.34 Å", "energy_meV_per_magnetic_atom": -13.8}, {"order": "parallel spins", "energy_meV_per_magnetic_atom": 0}, {"order": "Co opposed to Ni (spins opposed in all of the Co–Ni1 pairs at 2.99 Å, none of the Ni1–Ni2 pairs at 3.06 Å, none of the Ni2–Ni2 pairs at 4.03 Å, none at 4.06 Å and none of the Ni1–Ni1 pairs at 5.34 Å)", "energy_meV_per_magnetic_atom": 2.6}]}, "structure": {"cell": {"a": 5.431, "b": 9.196, "c": 5.979}, "sites": [["Ni", "2a", 0, 0, 0], ["Ni", "4k", 0.25, 0.25, 0.7518], ["Co", "2d", 0, 0, 0.5], ["F", "4g", 0, 0.219, 0], ["F", "4h", 0, 0.2217, 0.5], ["F", "8l", 0.2442, 0.0311, 0.7538]], "relaxed_in": "r²SCAN+U (U = 2.4 eV on Ni and 2.3 eV on Co)", "starting_structure": "a calculated one from the Alexandria database"}, "ground_state": {"method": "r²SCAN+U", "program": "dft", "energy_above_hull_meV_per_atom": 100}, "notes_on_the_results": {"notes": ["By their coarse meshes of k-points, the list's energies can be several meV off.", "The magnetic order is undecided, since the lowest states are too close to rank with confidence. One of them has opposed spins and no net moment, and the values are for another. Spins are parallel out to 2.99 Å, and opposed in half of the Ni1–Ni2 pairs at 3.05 Å and in half of the Co–Ni2 pairs at 3.07 Å. The pairs that F bridges at over 140° are Ni–F–Ni at 4.02 Å (164°) and 4.05 Å (165°), all opposed.", "No state is clearly lower than this one, of those found from 15 collinear starts. The list's distances and energies, per Ni or Co atom, are from rougher runs with fewer k-points, on the structure relaxed from parallel spins. With the two compared states relaxed and with the full k-points, this state lies 15.1 meV per Ni or Co atom below parallel spins. The list leaves out further states, from −13.4 up.", "The electrons with a U may settle in several states, and this is the lowest that a search found in this cell. The orbitals with a U have less symmetry than the starting structure, and the atoms were free to follow."]}}